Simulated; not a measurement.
{"formula": "Ti2Ge3Si", "space_group": "Pmma", "property": "thermal expansion", "method": {"name": "the quasi-harmonic approximation to first order (Grüneisen's relation), by finite displacements in r²SCAN", "program": "The DFT code for the forces and stresses, with our own scripts for the phonons and their sums", "known_error": "In our test of r²SCAN on 24 metals, mostly elements, the mean coefficient near 300 K was typically 10% from the measured one, and nine in ten were within 27%, while along an axis r²SCAN and PBEsol differed by up to 7 × 10⁻⁶/K in seven metals, and by 17 in a layered one."}, "notes": ["The phonons are frozen waves at one special wavevector, in a supercell of 48 atoms, with the crystal pulled and pushed by up to 0.8%.", "The modes and the stiffness are kept as at 0 K, so above 300 K a real crystal's coefficient usually rises further than these do.", "The full quasi-harmonic approximation, which lets the crystal soften as it swells and here, as a simplification, takes each frequency as a straight line in the strain, is no surer than the first order.", "In our test, a finer set of wavevectors typically moved the Grüneisen parameter of a group of modes by under 0.1, but by up to 0.4, and its mean frequency by up to 6%.", "The listed modes are at the volume of 0 K, and their Grüneisen parameters are for pressure from all sides. A single mode's is less sure than a group's, above all at a low frequency.", "In a metal the axes are much less sure than their mean.", "Left out are defects, melting and other changes of phase, and any anharmonicity beyond the modes' shift with strain.", "A mean coefficient is over the directions, and at one temperature unless a range is named. The bulk moduli are Reuss's bound. Those at 0 and 300 K are the static lattice's at those temperatures' volumes, so they have only the softening that comes from swelling. The modes are grouped by frequency, and their Grüneisen parameters are weighted by heat capacity. Those, the thermal pressures and any compliances are at the volume of 0 K with zero-point motion, and the mean coefficient is the thermal pressure over three times the modulus there.", "Wavevectors q are in the reciprocal axes of the conventional cell."], "structure": {"cell": {"a": 3.639, "b": 3.61, "c": 14.252}, "sites": [["Ti", "2e", 0.25, 0, 0.1079], ["Ti", "2f", 0.25, 0.5, 0.6076], ["Ge", "2e", 0.25, 0, 0.4379], ["Ge", "2e", 0.25, 0, 0.7497], ["Ge", "2f", 0.25, 0.5, 0.9379], ["Si", "2f", 0.25, 0.5, 0.2499]], "relaxed_in": "r²SCAN", "starting_structure": "an ordered model of a disordered alloy, made by putting other elements into a structure from the Materials Project or the Crystallography Open Database and relaxing it with the learned potential PET-OMat"}, "values": {"mean_linear_expansion_at_300_K_1e-6_per_K": 10.8, "expansion_by_axis_at_300_K_1e-6_per_K": {"a": 9.6, "b": 12.0, "c": 10.8}, "thermal_pressure_by_axis_at_300_K_MPa_per_K": {"a": 4.2, "b": 4.2, "c": 3.1}, "compliances_at_0_K_per_TPa": {"S11": 4.47, "S22": 5.0, "S33": 7.07, "S12": -1.19, "S13": -1.35, "S23": -1.34}, "mean_linear_expansion_by_temperature_1e-6_per_K": {"100 K": 5.7, "200 K": 9.6, "300 K": 10.8, "400 K": 11.3, "500 K": 11.5, "700 K": 11.7, "1000 K": 11.9, "1300 K": 12.0}, "mean_linear_expansion_from_300_to_1000_K_1e-6_per_K": 11.6, "fully_quasi_harmonic_expansion_at_300_K_1e-6_per_K": 11.3, "electrons_part_of_expansion_1e-6_per_K": 0.1, "mean_gruneisen_parameter_at_300_K": 1.52, "mean_frequency_by_third_of_the_modes_cm-1": {"lowest": 129, "middle": 217, "highest": 287}, "gruneisen_parameter_by_third_of_the_modes": {"lowest": 1.3, "middle": 1.6, "highest": 1.7}, "part_of_mean_expansion_by_third_of_the_modes_1e-6_per_K": {"lowest": 3.3, "middle": 3.7, "highest": 3.8}, "thermal_pressure_at_300_K_MPa_per_K": 3.7, "zero_point_swelling_percent_of_volume": 0.55, "volume_at_300_K_Å3_per_atom": 15.79, "density_at_300_K_g_per_cm3": 5.99, "static_bulk_modulus_GPa": 116, "bulk_modulus_at_0_K_GPa": 114, "bulk_modulus_at_300_K_GPa": 111, "heat_capacity_at_constant_pressure_at_300_K_J_per_K_mol_atoms": 23.3, "specific_heat_at_300_K_J_per_g_K": 0.409, "electrons_part_of_heat_capacity_J_per_K_mol_atoms": 0.2, "calculated_wavevectors": [{"at": "q = (1/4, 1/4, 0)", "modes_as_cm-1_and_gruneisen_parameter": [[91, 1.5], [96, 1.4], [98, 0.8], [115, 1.1], [117, 1.3], [121, 1.6], [137, 1.3], [143, 1.4], [149, 1.3], [154, 1.4], [159, 1.5], [173, 1.38], [186, 1.43], [187, 1.37], [194, 1.41], [200, 1.47], [204, 1.39], [217, 1.5], [217, 1.61], [227, 1.55], [239, 1.62], [240, 1.83], [243, 1.85], [245, 1.66], [252, 1.88], [256, 1.81], [275, 1.68], [280, 1.74], [285, 1.87], [286, 1.84], [289, 1.78], [289, 1.74], [306, 1.43], [307, 1.38], [309, 1.64], [311, 1.64]]}]}, "ground_state": {"method": "r²SCAN", "program": "dft", "energy_above_hull_meV_per_atom": 54, "magnetic_order": "none"}, "notes_on_the_results": {"notes": ["The wavevectors were chosen by the learned potentials PET-OMAD and PET-MAD, which give 12.5 and 12.5 × 10⁻⁶/K for the mean coefficient, on structures that the potentials relaxed and DFT didn't. In our tests such a set typically missed a denser one's mean coefficient by 1%, and one time in ten by 4%, and an axis by three times as much.", "No mode at these wavevectors has a negative Grüneisen parameter.", "In DFT the crystal has no imaginary mode at the wavevectors that were calculated for these numbers, near the volume that zero-point motion gives it. The electrons are smeared by 0.25 eV, which can hide an instability that comes from states near the Fermi level. The crystal is stable throughout the zone in the learned potentials PET-OMAD, PET-MAD and PET-OMat, on structures that the potentials relaxed and DFT didn't.", "A separate calculation of its harmonic spectrum, by frozen waves, found no imaginary mode at its own wavevectors."]}, "run_times": {"this_property": ["The learned potential PET-OMAD, relaxation, and quasi-harmonic phonons in supercells (12-atom unit cell): 85 s on 4 vCPUs (AMD EPYC).", "The learned potential PET-MAD, relaxation, and quasi-harmonic phonons in supercells (12-atom unit cell): 2.4 min on 4 vCPUs (AMD EPYC).", "The learned potential PET-OMat, relaxation, and quasi-harmonic phonons in supercells (12-atom unit cell): 85 s on 4 vCPUs (AMD EPYC).", "r²SCAN single point, 28 runs (12 atoms, 324 k-points): 26 to 55 s each on 4 vCPUs (AMD EPYC), summing to 16 min.", "r²SCAN single point, 54 runs (48 atoms, 40 k-points): 84 s to 3.8 min each on 16 vCPUs (AMD EPYC), summing to 1.7 h.", "Together these used 29 vCPU-hours."]}}